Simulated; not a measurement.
{"formula": "Zr2Fe3Ni", "space_group": "P6_3/mmc", "property": "magnetic ground state among collinear orders", "method": {"name": "r²SCAN", "program": "dft", "known_error": "On metals of V to Ni other than oxides and halides in our tests, it told rightly whether a magnet has a net moment or is an antiferromagnet in 82 of 96, made strong magnets' net moments 14% too large on average, and gave moments to 13 of 22 that have no magnetic order. Its competing phases and elements may have used any of our builds. Put on one zero, their energies agreed within 0.13 meV per atom in nine of ten, but about one magnetic run in fifty ended in another state."}, "notes": ["The moments are spins alone, and a site's is that within a sphere whose radius is about 0.4 of its atom's shortest bond.", "r²SCAN puts the magnetic metals Cr, Fe and Co too low in energy beside many of their compounds, so one that has been made can seem unstable, most of all where that element is among its competing phases.", "Plain r²SCAN's moments in the antiferromagnetic metals that we tested were about right where the measured ones are large, but 1 to 2 μB too high where those are about 2 μB or less. Plain r²SCAN also gives moments, small or large, to many metals that have no magnetic order."], "caution": "Some of these results are doubtful; see the notes after them.", "values": {"magnetic_order": "antiferromagnetic", "kind_of_order_is_decided_in_this_method": false, "net_moment_μB_per_formula_unit": 0.0, "site_moments_μB": {"Zr": [0.21, -0.21], "Fe": [2.5, -2.5]}, "list_of_orders": [{"order": "parallel spins on Fe with Zr opposed", "energy_meV_per_magnetic_atom": 0}, {"order": "the ground state's order (spins opposed in none of the Fe–Fe pairs at 2.47 Å, none at 2.51 Å and all at 4.36 Å)", "energy_meV_per_magnetic_atom": 2.5}, {"order": "spins opposed in none of the Fe–Fe pairs at 2.47 Å, none at 2.51 Å and half at 4.36 Å", "energy_meV_per_magnetic_atom": 14.9}, {"order": "spins opposed in none of the Fe–Fe pairs at 2.47 Å, 2/3 at 2.51 Å and 2/3 at 4.36 Å", "energy_meV_per_magnetic_atom": 75}]}, "structure": {"cell": {"a": 4.948, "c": 8.241}, "sites": [["Zr", "4f", "1/3", "2/3", 0.0628], ["Fe", "6h", 0.831, 0.662, 0.25], ["Ni", "2a", 0, 0, 0]], "relaxed_in": "r²SCAN", "starting_structure": "a calculated one from the Alexandria database"}, "ground_state": {"method": "r²SCAN", "program": "dft", "energy_above_hull_meV_per_atom": 61}, "notes_on_the_results": {"notes": ["By their coarse meshes of k-points, the list's energies can be several meV off.", "The magnetic order is undecided, since the lowest states are too close to rank with confidence. One of them has a net moment of 5.9 μB per formula unit, and the values are for another. Spins are parallel out to 4.29 Å, and opposed in all of the Fe–Fe pairs at 4.37 Å and in none at 4.95 Å. The spins form alternating (001) layers, 4.1 Å apart.", "This is the lowest state found from 16 collinear starts. The list's distances and energies, per Fe, are from rougher runs with fewer k-points, on the structure relaxed from parallel spins. With the two compared states relaxed and with the full k-points, this state lies 0.9 meV per Fe below the state whose large Fe spins are parallel. The list leaves out further states, from +110 up."]}}